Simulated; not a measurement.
{"formula": "TmNiGe", "space_group": "Pnma", "property": "surface energy and work function", "of": {"face": "(1 0 0)", "termination": "Tm, with NiGe at 1.27 Å beneath it as cut"}, "method": {"name": "r²SCAN on a slab", "program": "our DFT code", "known_error": "In our r²SCAN tests, work functions were 0.2 eV too low on average and up to 0.7 (37 faces of 16 crystals), and five elements' mean surface energies within 21% of measurement; compounds' are untested."}, "notes": ["The slab has no spin, so any moment that Ni would take up at the face is left out.", "The surface stress is rough: in our test on one face of a metal, it went from 0.8 to 1.9 N/m with the mesh and the thickness.", "The cut parts a slightly buckled plane of atoms, and a face that ends in the whole plane can have very different values.", "The cut breaks 20.1 Tm–Ge (2.90 to 2.99 Å), 20.1 Tm–Ni (3.00 to 3.12 Å), 13.4 Tm–Tm (3.44 to 3.64 Å) and 6.7 Ni–Ge (2.65 Å) bonds per nm², for the two new faces together.", "The slab is bare and stoichiometric. A learned potential (PET-OMat) chose its cut and starting positions, from which r²SCAN relaxed it. A reconstruction may have been missed, and no other thickness was tried.", "The remaining notes are on the crystal's structure and ground state.", "Tm is calculated as trivalent, with its 4f electrons held in the core, so their moment and levels are left out. Its PAW file is pslibrary's, regenerated with an added f projector that was set by agreement with VASP."], "caution": "The crystal's structure or ground state is in some doubt; see the notes after the results.", "structure": {"cell": {"a": 6.778, "b": 4.164, "c": 7.177}, "sites": [["Tm", "4c", 0.0075, 0.25, 0.2076], ["Ni", "4c", 0.3085, 0.25, 0.9193], ["Ge", "4c", 0.1991, 0.25, 0.5896]], "relaxed_in": "r²SCAN", "starting_structure": "a calculated one from the Materials Project", "slab": {"atoms": 24, "thickness_A": 13.6, "surface_cell": {"a": 4.16, "b": 7.18, "gamma": 90.0}}}, "values": {"surface_energy_J_per_m2": 1.71, "work_function_eV": 2.59, "tensile_surface_stress_averaged_over_directions_N_per_m": 1.3, "outer_atoms_move_out_from_slab_middle_A": {"Tm": -0.24}}, "ground_state": {"method": "r²SCAN", "program": "our DFT code", "energy_above_hull_meV_per_atom": 0, "magnetic_order_without_4f_moments": "none"}, "notes_on_the_results": {"notes": ["The remaining notes are on the crystal's structure and ground state.", "Learned potentials relaxed some other structures of this formula and put them higher, and DFT didn't calculate them, so one may still be lower."]}, "run_times": {"this_property": ["The learned potential PET-OMat, first guess at the structure, which DFT may not use (12 atoms): 9 s on 4 vCPUs (AMD EPYC).", "The learned potential PET-OMat, screening and relaxations of candidate slabs, 3 runs (at most 112 atoms): from 44 s (1 face) to 2.5 min (14 faces) on 16 vCPUs, summing to 4.1 min.", "Our DFT code, r²SCAN relaxation in a fixed cell (36 atoms, 36 k-points, cell with vacuum, 5 steps): 5 s on one H100 GPU.", "Our DFT code, r²SCAN relaxation in a fixed cell, 2 runs (24 atoms, 54 k-points, cell with vacuum, 5 steps): 56 to 66 s each on 16 vCPUs (Intel Xeon).", "Our DFT code, r²SCAN single point, 2 runs: 1.8 min (12 atoms, 1,092 k-points) and 3.4 min (36 atoms, 78 k-points, cell with vacuum) on 4 vCPUs (AMD EPYC).", "Our DFT code, r²SCAN single point, 4 runs: from 26 s (12 atoms, 1,040 k-points) to 68 s (24 atoms, 104 k-points, cell with vacuum) on 16 vCPUs (Intel Xeon), summing to 2.8 min.", "Together these used 2.7 vCPU-hours and 5 s of an H100.", "These runs were for 3 cuts of its faces together."]}}